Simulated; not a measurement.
{"formula": "FeO", "space_group": "C2/m", "property": "dielectric response", "method": {"name": "PBEsol+U (U = 3.5 eV on Fe) perturbation theory, at 0 K, in its magnetic order", "program": "dft", "known_error": "In our tests of PBEsol on magnetic insulators, nearly all with a U, the electronic permittivity was typically 17% above the measured one (17 crystals, whose mean errors ran from 5 to 40%), and the static one typically 15% off, mostly too high, and at worst by about 43% (19, many measured at room temperature)."}, "notes": ["The indices and the reflectance, at normal incidence, hold well below the gap and above the vibrations, and the polarisability is by Clausius and Mossotti's relation. A single permittivity is a mean over directions, and the single index and the reflectance follow from the mean electronic permittivity. The principal indices are listed lowest first, and the birefringence is their spread.", "Tensors have x along a and y in the plane of a and b, and a Born tensor is that of the atom at its site's listed position, with a row for each direction of the field.", "The listed frequencies are harmonic, at Γ and transverse, with each degenerate set given once. Stability away from Γ wasn't calculated.", "The remaining notes are on the crystal's structure and ground state.", "A real form can lie above another if it is made at high pressure or temperature. DFT can also misrank two forms, as r²SCAN puts rutile above anatase, and hcp Co above bcc.", "In our tests on oxides, the gap in r²SCAN with a U missed measured ones by 0.5 eV on average, and was about as often too wide as too narrow.", "r²SCAN+U can choose the wrong magnetic order, or give one to a crystal that really has none.", "With a U, an order of the d orbitals can distort a crystal far more than it really does."], "caution": "Some of these results are doubtful; see the notes after them.", "structure": {"cell": {"a": 5.113, "b": 3.202, "c": 3.185, "beta": 127.23}, "sites": [["Fe", "2a", 0, 0, 0], ["O", "2d", 0, 0.5, 0.5]], "relaxed_in": "r²SCAN+U (U = 2.5 eV on Fe)", "starting_structure": "a measured one from the Crystallography Open Database"}, "values": {"static_permittivity": 19.5, "electronic_permittivity": 5.85, "ionic_permittivity": 13.6, "refractive_index": 2.42, "principal_refractive_indices": [2.397, 2.401, 2.46], "birefringence": 0.063, "reflectance_below_the_gap": 0.172, "electronic_polarisability_Å3_per_formula_unit": 3.0, "static_permittivity_tensor": [[16.0, 0, -2.6], [0, 21.3, 0], [-2.6, 0, 21.1]], "electronic_permittivity_tensor": [[5.9, 0, 0.15], [0, 5.76, 0], [0.15, 0, 5.9]], "born_charges_e": [{"site": "Fe", "mean": 2.36, "tensor": [[2.41, 0, 0.26], [0, 2.2, 0], [0.25, 0, 2.48]]}, {"site": "O", "mean": -2.36, "tensor": [[-2.41, 0, -0.26], [0, -2.2, 0], [-0.25, 0, -2.48]]}], "infrared_active_frequencies_cm-1": [244, 246, 390], "permittivity_that_each_adds": [5.38, 5.17, 3.06], "other_optical_frequencies_cm-1": [], "highest_polar_longitudinal_frequency_cm-1": 621}, "measured": ["The measured highest zone-centre phonon that isn't an LO mode is 320 cm⁻¹, at room temperature, by inelastic neutron scattering (quoted by Schrettle et al., arXiv:1203.1201, 2012).", "A measured frequency includes anharmonicity, which a harmonic one leaves out, and a mode that the measurement doesn't see can lie higher.", "Measured on FeO (rocksalt, Fm-3m): electronic permittivity 9.6 (nonstoichiometric Fe1-xO, infrared).", "Measured on FeO (Fm-3m): electronic permittivity 11.13 (298 K, IR reflectivity).", "Measured on FeO (rock salt, Fm-3m): highest zone-centre phonon 320 cm⁻¹ (inelastic neutron scattering).", "Measured on FeO (Fm-3m): refractive index 2.32 (at 589 nm, approximate value).", "Measured on FeO (wüstite, Fm-3m): refractive index 2.32 (at 589 nm).", "Measured on FeO (NaCl type, Fm-3m): static permittivity 14.2.", "Measured on FeO (Fm-3m): static permittivity 14.2 (298 K, at 2 MHz).", "Measured on FeO (rocksalt, Fm-3m): zone-centre LO phonon 15.8 THz (nonstoichiometric Fe1-xO, neutron scattering).", "Measured on FeO (rock salt, Fm-3m): zone-centre LO phonon 526.6 cm⁻¹ (298 K, nonstoichiometric Fe(1-x)O, phonon dispersion spectrum).", "Measured on FeO (rocksalt, Fm-3m): zone-centre LO phonon 16 THz (nonstoichiometric Fe1-xO, infrared)."], "ground_state": {"method": "r²SCAN+U", "program": "dft", "energy_above_hull_meV_per_atom": 28, "magnetic_order": "antiferromagnetic"}, "notes_on_the_results": {"notes": ["Perturbation theory here doesn't take r²SCAN+U with spin, so the crystal was relaxed again in PBEsol+U, with a U of 3.5 eV on Fe. These results are for that crystal, and the structure that is given is the one from which it began. The new cell is 1.9% smaller, and its gap on the k-mesh is 1.49 eV.", "Of the 13.6 that the ions add to the mean permittivity, 5.38 comes from the vibration at 244 cm⁻¹ (kinetic energy 78% O and 22% Fe), 5.17 from that at 246 cm⁻¹ (78% O and 22% Fe) and 3.06 from that at 390 cm⁻¹ (78% O and 22% Fe). The polar vibrations' mean frequency, weighted by what each adds and taken over inverse squares, is 264 cm⁻¹.", "The lowest optical vibration's kinetic energy is 78% O and 22% Fe, and the highest one's 78% O and 22% Fe.", "With so narrow a gap the electronic permittivity can be far off.", "The structure's symmetry forbids piezoelectricity.", "The remaining notes are on the crystal's structure and ground state.", "The crystal's structure is within 0.1 Å of space group I4/mmm.", "The crystal's relaxation began in space group R-3m with 2 atoms in the primitive cell, and didn't keep that symmetry.", "Another structure of this formula, one from the Materials Project in space group C2/c, lies 10 meV per atom below the crystal.", "The lowest calculated mixture of competing phases rests on the fitted energy of Fe, with which that metal's compounds are usually off by 0.1 eV for each of its atoms, and seldom by over 0.3. Alloys and other metal-rich compounds of Fe are left out in r²SCAN+U, and one of them might lower the mixture."]}, "run_times": {"this_property": ["PBEsol+U single point, 5 runs (4 atoms, spin-polarised): from 2 s (120 k-points, light settings) to 15 s (1,008 k-points) on 4 vCPUs (Intel Xeon), summing to 27 s.", "PBEsol+U search for the lowest filling of the orbitals, 2 runs (4 atoms, 64 k-points, spin-polarised, light settings): 3 to 6 s each on 4 vCPUs (Intel Xeon).", "PBEsol+U relaxation (4 atoms, 240 k-points, spin-polarised, 7 steps): 19 s on 4 vCPUs (Intel Xeon).", "PBEsol+U single point with band energies, 2 runs (4 atoms, 1,008 k-points, spin-polarised): 7 s (bands at 20 k-points) and 12 s (bands at 370 k-points) on 4 vCPUs (Intel Xeon).", "PBEsol+U DFPT Γ-point phonons, permittivity and Born charges with their ground state (4 atoms, 405 k-points, 600-point k-mesh for the field's response in a reduced basis, spin-polarised): 4.3 min on 16 vCPUs (Intel Xeon).", "Together these used 75 vCPU-minutes."]}}